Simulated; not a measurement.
{"formula": "Gd4Ga2O9", "space_group": "P2_1/c", "property": "relaxed structure and formation energy", "method": {"name": "r²SCAN", "program": "dft", "known_error": "On oxides and halides in our tests, it missed measured formation enthalpies by 0.07 eV per atom and volumes by 1% on average. Its competing phases and elements may have used one too. Put on one zero, their energies agreed within 0.13 meV per atom in nine of ten, but about one magnetic run in fifty ended in another state."}, "notes": ["A learned potential took the relaxation's first steps, and DFT finished it. No distortion of lower symmetry was looked for, except any that an order of spins or orbitals brings, so the crystal may be unstable against one.", "The hull is built from a list of measured and predicted phases of these elements, in the same method. Most of those were relaxed by a learned potential and then loosely by DFT, which in a few left the potential's cell as it was.", "A label such as Gd1 counts that element's sites, in the structure's order.", "Our list of phases has no other structure of this formula, so none was compared.", "The relaxed crystal is itself among the listed phases, one from the Materials Project.", "The gap in r²SCAN is typically 20 to 30% too narrow, by our tests.", "r²SCAN can choose the wrong magnetic order, or give one to a crystal that really has none."], "caution": "Some of these results are doubtful; see the notes after them.", "values": {"formation_energy_eV_per_atom": -3.194, "energy_above_hull_meV_per_atom": 27, "cohesive_energy_eV_per_atom": 6.35, "band_gap_eV": 4.13, "gap_is_direct": true, "least_direct_gap_eV": 4.13, "density_g_per_cm3": 6.98, "volume_Å3_per_atom": 14.48, "magnetic_order": "antiferromagnetic", "kind_of_order_is_decided_in_this_method": false, "net_moment_μB_per_formula_unit": 0.0, "dimensions_of_bonding": 3, "is_polar": false, "nearest_neighbours_Å": {"Ga–O": 1.81, "Gd–O": 2.23}, "neighbours": {"Gd1, Gd2 and Gd4": "7 O at 2.26 to 2.70 Å [more O from 3.51 Å]", "Gd3": "6 O at 2.23 to 2.40 Å [GdO₆ octahedron, angles 73 to 116°]", "Ga1 and Ga2": "4 O at 1.81 to 1.87 Å [GaO₄, with angles of 91 to 131°]", "O1": "1 Ga at 1.82 Å and 3 Gd (2 at 2.35 and 1 at 2.70 Å)", "O2, O3, O5 and O9": "1 Ga at 1.82 to 1.85 Å and 3 Gd at 2.23 to 2.62 Å", "O4": "4 Gd at 2.35 to 2.43 Å", "O6": "2 Ga at 1.86 and 1.87 Å (142° apart) and 2 Gd at 2.40 and 2.45 Å", "O7": "4 Gd (1 at 2.26, 1 at 2.29 and 2 at 2.30 Å)", "O8": "1 Ga at 1.81 Å and 2 Gd at 2.32 and 2.34 Å"}, "shortest_distances_of_other_pairs_Å": {"Gd–Ga": 3.29, "Ga–Ga": 3.53, "Gd–Gd": 3.57}, "lowest_mixture_of_other_formulas": [{"formula": "Gd3GaO6", "space_group": "Cmc2_1", "share_of_atoms": 0.778, "formation_energy_eV_per_atom": -3.349, "structure_is_from": "the Materials Project"}, {"formula": "Gd3Ga5O12", "space_group": "Ia-3d", "share_of_atoms": 0.222, "formation_energy_eV_per_atom": -2.769, "structure_is_from": "the Materials Project"}], "energy_above_that_mixture_meV_per_atom": 27}, "structure": {"cell": {"a": 7.505, "b": 10.684, "c": 11.408, "beta": 108.21}, "sites": [["Gd", "4e", 0.0839, 0.1156, 0.4093], ["Gd", "4e", 0.235, 0.6141, 0.7175], ["Gd", "4e", 0.2756, 0.0953, 0.8021], ["Gd", "4e", 0.4083, 0.631, 0.0593], ["Ga", "4e", 0.0851, 0.6777, 0.3877], ["Ga", "4e", 0.4488, 0.1725, 0.122], ["O", "4e", 0.0226, 0.5221, 0.3224], ["O", "4e", 0.0342, 0.2285, 0.7487], ["O", "4e", 0.1153, 0.7378, 0.5422], ["O", "4e", 0.189, 0.0044, 0.6048], ["O", "4e", 0.317, 0.2365, 0.9726], ["O", "4e", 0.32, 0.7314, 0.3848], ["O", "4e", 0.335, 0.0016, 0.3923], ["O", "4e", 0.4326, 0.0052, 0.142], ["O", "4e", 0.4773, 0.2417, 0.7675]], "relaxed_in": "r²SCAN", "before_relaxation": {"source": "a calculated one from the Materials Project", "space_group": "P2_1/c", "cell": {"a": 7.548, "b": 10.794, "c": 11.499, "beta": 108.12}, "sites": [["Gd", "4e", 0.0832, 0.116, 0.4092], ["Gd", "4e", 0.236, 0.6124, 0.7174], ["Gd", "4e", 0.2747, 0.0956, 0.8029], ["Gd", "4e", 0.4074, 0.6286, 0.0603], ["Ga", "4e", 0.087, 0.6798, 0.3883], ["Ga", "4e", 0.4484, 0.1748, 0.123], ["O", "4e", 0.024, 0.5232, 0.3242], ["O", "4e", 0.0341, 0.2277, 0.7495], ["O", "4e", 0.1189, 0.7392, 0.544], ["O", "4e", 0.1881, 0.0056, 0.6054], ["O", "4e", 0.3126, 0.2359, 0.9729], ["O", "4e", 0.3216, 0.737, 0.3852], ["O", "4e", 0.3335, 0.0025, 0.3924], ["O", "4e", 0.436, 0.0069, 0.1447], ["O", "4e", 0.478, 0.2404, 0.7699]]}}, "notes_on_the_results": {"notes": ["Through its 6 to 7 O, each Gd shares edges with 5 to 8 Gd and 0 to 2 Ga, and corners with 1 to 2 Gd and 1 to 5 Ga. Through its 4 O, Ga1 shares edges with 3 Gd, and corners with 5 Gd and 1 Ga (Ga–O–Ga 142°). Through its 4 O, Ga2 shares edges with 2 Gd, and corners with 6 Gd and 1 Ga (Ga–O–Ga 142°).", "The formation energy is relative to ferromagnetic hcp Gd, α-Ga and O₂ molecules.", "The magnetic order is undecided, since the lowest states are too close to rank with confidence.", "The band gap is direct, at Γ."]}, "run_times": {"relaxation_and_ground_state": ["The learned potential PET-OMat, first guess at the structure, which DFT may not use (60 atoms): 12 s on 4 vCPUs (AMD EPYC).", "r²SCAN single point, 31 runs (60 atoms, spin-polarised): from 38 s (12 k-points, light settings) to 5.0 min (48 k-points) on 4 vCPUs, summing to 52 min.", "r²SCAN single point, 33 runs (spin-polarised, light settings): from 13 s to 2.0 min (both of those: 60 atoms, 12 k-points) on 16 vCPUs, summing to 24 min.", "r²SCAN single point, 12 runs (60 atoms, spin-polarised): from 4 s (12 k-points, light settings) to 5 s (48 k-points) on one H100 GPU, summing to 49 s.", "r²SCAN relaxation (60 atoms, 12 k-points, spin-polarised, 6 steps): 46 s on 16 vCPUs (Intel Xeon 6975P-C).", "r²SCAN single point with band energies, 2 runs (60 atoms, 48 k-points, spin-polarised): 6 s (bands at 5 k-points) and 10 s (bands at 54 k-points) on one H100 GPU.", "Together these used 10 vCPU-hours and 65 s of an H100."]}}